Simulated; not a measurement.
{"formula": "HfTiNiRh", "space_group": "F-43m", "property": "relaxed structure and formation energy", "method": {"name": "r²SCAN", "program": "dft", "known_error": "On alloys and other crystals with few anions or none in our tests, it missed measured formation enthalpies by 0.05 eV per atom and volumes by 1.5% on average. Its competing phases and elements may have used any of our builds. Put on one zero, their energies agreed within 0.13 meV per atom in nine of ten, but about one magnetic run in fifty ended in another state."}, "notes": ["A learned potential took the relaxation's first steps, and DFT finished it. No distortion of lower symmetry was looked for, except any that an order of spins or orbitals brings, so the crystal may be unstable against one.", "The values with spin–orbit coupling rest on a further run, with no atom moved. All the others leave it out.", "The hull is built from a list of measured and predicted phases of these elements, in the same method. Most of those were relaxed by a learned potential and then loosely by DFT, which in a few left the potential's cell as it was.", "In our tests the cohesive energies of 22 transition metals missed by 0.4 eV per atom on average, and a compound carries its elements' errors in proportion.", "The states at the Fermi level are averaged over about 0.1 eV.", "Our list of phases has no other structure of this formula, so none was compared."], "values": {"formation_energy_eV_per_atom": -0.56, "energy_above_hull_meV_per_atom": 118, "cohesive_energy_eV_per_atom": 5.84, "band_gap_eV": 0.0, "states_at_fermi_level_per_eV_per_atom": 0.99, "unenhanced_sommerfeld_coefficient_mJ_per_K2_per_mol_of_atoms": 2.34, "density_g_per_cm3": 10.45, "volume_Å3_per_atom": 15.41, "magnetic_order": "none", "formation_energy_with_spin_orbit_eV_per_atom": -0.565, "band_gap_with_spin_orbit_eV": 0.0, "states_at_fermi_level_with_spin_orbit_per_eV_per_atom": 1.01, "dimensions_of_bonding": 3, "is_polar": false, "nearest_neighbours_Å": {"Hf–Ni": 2.72, "Hf–Rh": 2.72, "Ti–Ni": 2.72}, "neighbours": {"Hf": "4 Ni at 2.72 Å, 4 Rh at 2.72 Å and 6 Ti at 3.14 Å", "Ti": "4 Ni at 2.72 Å, 4 Rh at 2.72 Å and 6 Hf at 3.14 Å", "Ni": "4 Hf at 2.72 Å, 4 Ti at 2.72 Å and 6 Rh at 3.14 Å", "Rh": "4 Hf at 2.72 Å, 4 Ti at 2.72 Å and 6 Ni at 3.14 Å"}, "lowest_mixture_of_other_formulas": [{"formula": "Hf2TiRh3", "space_group": "Immm", "share_of_atoms": 0.346, "formation_energy_eV_per_atom": -0.917, "structure_is_by_analogy": true}, {"formula": "HfNi", "space_group": "Cmcm", "share_of_atoms": 0.269, "formation_energy_eV_per_atom": -0.5, "structure_is_from": "the Materials Project"}, {"formula": "Ti2Rh", "space_group": "I4/mmm", "share_of_atoms": 0.231, "formation_energy_eV_per_atom": -0.667, "structure_is_from": "the Materials Project"}, {"formula": "TiNi3", "space_group": "P6_3/mmc", "share_of_atoms": 0.154, "formation_energy_eV_per_atom": -0.465, "structure_is_from": "the Materials Project"}], "energy_above_that_mixture_meV_per_atom": 118}, "structure": {"cell": {"a": 6.27}, "sites": [["Hf", "4a", 0, 0, 0], ["Ti", "4b", 0.5, 0.5, 0.5], ["Ni", "4c", 0.25, 0.25, 0.25], ["Rh", "4d", 0.75, 0.75, 0.75]], "relaxed_in": "r²SCAN", "before_relaxation": {"source": "a calculated one from the Alexandria database", "space_group": "F-43m", "cell": {"a": 6.311}, "sites": [["Hf", "4a", 0, 0, 0], ["Ti", "4b", 0.5, 0.5, 0.5], ["Ni", "4c", 0.25, 0.25, 0.25], ["Rh", "4d", 0.75, 0.75, 0.75]]}}, "notes_on_the_results": {"notes": ["The formation energy is relative to hcp Hf, ω-Ti (lower in r²SCAN than its usual form), ferromagnetic fcc Ni and fcc Rh.", "No lower state came from starting with parallel or opposed spins. The first, coarse run had moments, which died in the relaxation."]}, "run_times": {"relaxation_and_ground_state": ["The learned potential PET-OMat, first guess at the structure, which DFT may not use (4 atoms): 7 s on 4 vCPUs (AMD EPYC).", "r²SCAN single point, 14 runs: from 5 s (4 atoms, 8×8×8 k-mesh, light settings) to 36 s (8 atoms, 256 k-points, spin-polarised, light settings) on 4 vCPUs (Intel Xeon), summing to 3.3 min.", "r²SCAN relaxation, 3 runs (4 atoms): from 21 s (9×9×9 k-mesh, spin-polarised, 4 steps) to 34 s (15×15×15 k-mesh, 3 steps) on 4 vCPUs (Intel Xeon), summing to 77 s.", "r²SCAN single point with band energies (4 atoms, 9×9×9 k-mesh, bands at 132 k-points): 14 s on 4 vCPUs (Intel Xeon).", "r²SCAN single point with density of states (4 atoms, 13×13×13 k-mesh): 17 s on 4 vCPUs (Intel Xeon).", "r²SCAN+SOC single point with density of states (4 atoms, 13×13×13 k-mesh): 19 s on 16 vCPUs (Intel Xeon).", "Together these used 26 vCPU-minutes."]}}